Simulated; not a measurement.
{"step": "SiH4* + Cl* → SiH3* + HCl*", "face": "Mo₃Si(110)", "about": "Part of a network of reactions for the thermal atomic layer deposition of Mo3Si on itself. The slab was cut from the crystal at rev-vdW-DF2's lattice (a = 4.891 Å), and is 6.7 Å thick, with its lowest 44% of atoms held and Si outermost. In rev-vdW-DF2 it had the lowest surface energy of 15 endings of 5 low-index faces that aren't polar, each in its smallest cell, at chemical potentials midway between those of the film's equilibria with its two neighbouring solids. In rev-vdW-DF2's tests of this slab with Cl, CO and an adatom, a finer k-mesh than the energies' moved an energy of adsorption by up to 0.008 eV (0.5%), a wider cell (where the site was the same) by 0.005 eV (0.3%), and more held layers by 0.05 eV (3.1%), where the percentages are of those energies' mean size.", "method": "Plane-wave PAW DFT in our DFT code. rev-vdW-DF2 made the structures and vibrations, from starts that learned potentials proposed, and r²SCAN+rVV10, optB88-vdW and RPBE are single points on those structures. optB88-vdW is close kin to rev-vdW-DF2, so their agreement shows little, and RPBE has no dispersion, so it binds large fragments too weakly. A star marks what is adsorbed. Each fragment is alone in its cell on a clean face, where a film that grows is crowded and rough. Energies are electronic, with no zero-point energy unless they say so. The slab is Mo48Si24, with its lowest 32 atoms held, in a cell of 1.35 nm² by 27.5 Å, with a dipole correction. Its k-mesh is 2×2 shifted for structures and 3×3 shifted for energies, which are extrapolated from a Gaussian smearing of 0.2 eV. Each energy had a search for lower electronic states. rev-vdW-DF2's also tested for a magnet, and the other methods have spin only where it found one. Wavenumbers are with the slab held still, so by the reduced mass the stretch of a bond to one of its atoms is too low, by up to about half where that atom is much the lighter. Reactants and products are each at their lowest found, and apart, from runs that aren't among those timed here. For a metal complex that any cycle doses, a whole silane, H2, O2, O3 and N2O, that is only among the forms in which it lands from the gas. Atoms count as bonded within 1.22 times the sum of their covalent radii plus 0.1 Å, and hollows of different stacking aren't told apart.", "search": "The learned potential PET-MAD began 18 scans and 40 guesses with the bonds half made, and refined the lowest, which it also tried at 24 other places. Another learned potential climbed from 32 copies of the lowest tops. DFT tried 3 of the lowest paths, and a lower one may exist. Moves between sites and conformers are taken to be faster than the step. One calculator jumped between all these structures, which is the likely cause of any warning on its trajectory's energy.", "known_errors": ["Against 15 barriers of small molecules on Ru, Rh, Ir and NiAl, derived from measurements (three are those of functionals that match molecular beams, one of them RPBE), the mean absolute error was 0.41 eV (46% of the mean size) in rev-vdW-DF2, 0.50 (55%) in r²SCAN+rVV10, 0.35 (39%) in optB88-vdW and 0.16 (18%) in RPBE. On average rev-vdW-DF2 put the 7 from the gas 0.56 eV (77%) too low, the 5 splittings on the surface 0.29 eV (31%) too low and the 3 recombinations 0.28 eV (22%) too high. In rev-vdW-DF2, 29 differences between them of over 0.2 eV (0.87 on average) were 58% off, and 86% had the right sign. So rev-vdW-DF2 missed our pass mark (0.2 eV and 25%, with differences under 50% off and 85% right in sign). RPBE met it. Trends between faces are barely tested. No measured case had a halogen, a precursor or a large ligand, or was on Mo or a silicide.", "A random 162 steps were searched again on PET-MAD alone, about three times as hard and from another seed. In rev-vdW-DF2 its top was over 0.1 eV lower (about 14% of a typical barrier) in 24, and that much higher in 11. Only 10 of the lower ones were converged saddles that lead to the products, and those were at most 0.5 eV lower.", "As a test of the program alone, VASP made r²SCAN+rVV10 single points on the same structures for 1099 steps of smaller fragments without spin. Its barriers differed from our DFT code's by a mean 0.004 eV (0.6% of their mean size), and by at most 0.03."], "outcome": "The top is a saddle that was converged on DFT's forces, with a negative curvature along its mode. DFT relaxations from its two sides gave the structures before and after it. Those could stop at 0.05 eV/Å, so either may be a shelf and no true minimum.", "top_above_the_reactants_eV": {"rev-vdW-DF2": 1.37, "r²SCAN+rVV10": 1.44, "optB88-vdW": 1.36, "RPBE": 1.38, "range": "0.08 eV, 6% of their mean size (0.08 eV without RPBE)"}, "reaction_energy_eV": {"rev-vdW-DF2": 1.0, "r²SCAN+rVV10": 0.96, "optB88-vdW": 1.08, "RPBE": 0.95, "range": "0.13 eV, 13% of their mean size (0.12 eV without RPBE)", "signs": "agree"}, "rates": {"about": "By transition-state theory, at kT/h over the highest in free energy of the top and the two sides, with no tunnelling, diffusion or count of equivalent paths. Where two fragments meet, a constant is per site, and is to be multiplied by both coverages. The adsorbate's atoms vibrate harmonically on a rigid slab, with imaginary modes and those under 50 cm⁻¹ raised to that, which understates the entropy of what is loosely bound.", "°C": [200, 300, 400], "forward": {"rev-vdW-DF2_zero_point_change_to_the_top_eV": -0.12, "rev-vdW-DF2_prefactor_over_the_top_at_300_°C_per_s": "1.7e+13", "log10_rate_constant_per_s": {"rev-vdW-DF2": [-0.2, 2.2, 3.9], "r²SCAN+rVV10": [-1.0, 1.6, 3.4], "optB88-vdW": [-0.1, 2.3, 4.0], "RPBE": [-0.3, 2.1, 3.9], "range": [0.9, 0.7, 0.6], "range_without_RPBE": [0.9, 0.7, 0.6]}}, "backward": {"rev-vdW-DF2_zero_point_change_to_the_top_eV": -0.06, "rev-vdW-DF2_prefactor_over_the_top_at_300_°C_per_s": "9.3e+11", "log10_rate_constant_per_s": {"rev-vdW-DF2": [8.6, 9.2, 9.6], "r²SCAN+rVV10": [7.5, 8.3, 8.8], "optB88-vdW": [9.6, 10.1, 10.4], "RPBE": [8.0, 8.7, 9.2], "range": [2.1, 1.8, 1.6], "range_without_RPBE": [2.1, 1.8, 1.6]}}}, "in_rev-vdW-DF2": {"apart": {"SiH4*": "Si to 2 Mo and 2 Si; H to 1 Mo (×2)", "Cl*": "Cl to 1 Mo and 1 Si", "HCl*": "no bond to the slab", "SiH3*": "Si to 2 Mo and 2 Si; H to 1 Mo (×2)"}, "along_the_path": {"before": {"eV_against_the_top_on_the_structures_mesh": -0.54, "parting_Si1–H3_Å": 1.63, "forming_H3–Cl6_Å": 2.67, "bonded": "Si to 1 Mo and 1 Si; H to 1 Si; H to 1 Mo; Cl to 1 Mo"}, "top": {"eV_against_the_top_on_the_structures_mesh": 0.0, "parting_Si1–H3_Å": 2.09, "forming_H3–Cl6_Å": 1.51, "bonded": "Si to 1 Mo and 1 Si; H to 1 Mo; Cl to 1 Mo"}, "after": {"eV_against_the_top_on_the_structures_mesh": -0.02, "parting_Si1–H3_Å": 2.46, "forming_H3–Cl6_Å": 1.36, "bonded": "Si to 1 Mo and 1 Si; H to 1 Mo; Cl to 1 Mo"}}, "at_the_top": {"bonds_to_the_slab_Å": {"Si1–Si(s)": [2.32], "Si1–Mo(s)": [2.74], "H4–Mo(s)": [1.84], "Cl6–Mo(s)": [2.61]}, "own_bonds_Å": {"Si1–H2": 1.49, "Si1–H4": 1.67, "Si1–H5": 1.5, "H3–Cl6": 1.51}, "bader_charge_e": -0.44, "bader_charges_e": {"Si1": 1.66, "H2": -0.63, "H3": 0.14, "H4": -0.55, "H5": -0.63, "Cl6": -0.43}, "work_function_eV": {"clean": 4.7, "with_it": 4.71}, "d_band_centre_of_the_bonded_atoms_when_clean_eV": -0.28, "largest_move_of_a_slab_atom_Å": 0.13, "wavenumbers_cm-1": "501i 76 89 146 182 258 298 384 452 543 649 741 850 880 1243 1472 2125 2149", "structure_Å": "Si1 0.00 0.00 1.93; H2 -0.48 -1.06 2.86; H3 1.80 -1.05 1.92; H4 -1.48 0.49 1.35; H5 0.39 1.25 2.65; Cl6 2.89 -2.10 2.08; Mo(s) -1.28 0.32 -0.48; Si(s) 1.16 -0.53 -0.01; Mo(s) 2.76 -2.52 -0.49"}}, "run_times": ["a search for a fragment's poses with the learned potential PET-MAD (77 atoms): 244 s on 16 vCPUs (AMD EPYC).", "a search for a step's saddles with the learned potential PET-MAD (78 atoms): 2,049 s on 16 vCPUs (AMD EPYC).", "rev-vdW-DF2 search for a saddle and its ends in our DFT code, with the learned potential PET-MAD choosing the steps, 2 runs (78 atoms): 397 to 904 s each on 16 vCPUs (AMD EPYC).", "rev-vdW-DF2 relaxation of a slab in our DFT code (72 atoms): 31 s on 16 vCPUs (AMD EPYC).", "rev-vdW-DF2 single point on a slab in our DFT code, with a search for lower electronic states, 3 runs (72 to 78 atoms): 31 to 477 s each on 16 vCPUs (AMD EPYC).", "r²SCAN+rVV10 single point on a slab in our DFT code, with a search for lower electronic states, 2 runs (72 to 78 atoms): 218 to 293 s each on 16 vCPUs (AMD EPYC).", "optB88-vdW single point on a slab in our DFT code, with a search for lower electronic states, 2 runs (72 to 78 atoms): 76 to 85 s each on 16 vCPUs (AMD EPYC).", "RPBE single point on a slab in our DFT code, with a search for lower electronic states, 2 runs (72 to 78 atoms): 62 to 84 s each on 16 vCPUs (AMD EPYC).", "searches for saddles and their ends with a learned potential, and not DFT (78 atoms): 12 s on one shared H100.", "rev-vdW-DF2 force constants of an adsorbate by finite differences in our DFT code (78 atoms): 851 s on 16 vCPUs (AMD EPYC)."]}